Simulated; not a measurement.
{"series": "Atoms on a site of In, beside an adatom of H, in monolayer InSe", "what_changes": "what is put in", "about": "These values are gathered from the members' own records, and the series may have further members that aren't given here. A pair of members is compared in the methods that have both. The methods disagree on it if two put it in opposite orders, each by more than any stated margin, and it's otherwise too close to tell if one is within that margin. Signs are counted likewise. A percentage is null where the mean size is within the margin. Agreement between methods doesn't show that they're right.", "quantities": [{"quantity": "the neutral defect's formation energy, with every element from its own phase, in eV", "methods_and_checks": ["Plane-wave DFT, of single defects or pairs in free-standing monolayers, in cells of 72 to 252 sites at Γ, with no spin–orbit coupling. Each charge's lowest shape and spin was searched for, and charged cells are corrected to a lone defect. HSE06, r²SCAN+rVV10 and rev-vdW-DF2 are relaxed on their own lattices. The screened hybrid, whose exact exchange follows the sheet's screening, is a single point on HSE06's structure. X_Y is X on a site of Y, v a vacancy, ad an adatom and i an interstitial. The levels missed their lab check, by about 15% of the gap against 12 that were measured on substrates, and ordered those no better than chance. HSE06's type of doping was right in 24 of 26 cases. No formation energy was checked against a measurement."], "members": [{"member": "v_In–H_ad", "note": "At the charge 0, r²SCAN+rVV10 has another shape or spin than HSE06, and rev-vdW-DF2 starts from that.", "HSE06": 2.08, "r²SCAN+rVV10": 2.07, "rev-vdW-DF2": 1.8}, {"member": "C_In–H_ad", "note": "At the charge 0 the same atoms were 1.8 eV lower as another defect, in HSE06, which isn't counted.", "HSE06": 5.48, "r²SCAN+rVV10": 5.41, "rev-vdW-DF2": 4.95}, {"member": "Na_In–H_ad", "note": "At the charge 0 the same atoms were 0.1 eV lower as another defect, in HSE06, which isn't counted.", "HSE06": 1.15, "r²SCAN+rVV10": 1.2, "rev-vdW-DF2": 1.02}, {"member": "Mg_In–H_ad", "note": "At the charge 0 the same atoms were 0.8 eV lower as another defect, in HSE06, which isn't counted.", "HSE06": 0.05, "r²SCAN+rVV10": 0.09, "rev-vdW-DF2": -0.11}, {"member": "Al_In–H_ad", "note": "At the charge 0 the same atoms were 0.4 eV lower as another defect, in HSE06, which isn't counted.", "HSE06": 1.19, "r²SCAN+rVV10": 1.21, "rev-vdW-DF2": 0.94}, {"member": "Si_In–H_ad", "note": "At the charge 0 the same atoms were 0.8 eV lower as another defect, in HSE06, which isn't counted.", "HSE06": 2.25, "r²SCAN+rVV10": 2.26, "rev-vdW-DF2": 1.84}, {"member": "Cu_In–H_ad", "note": "At the charge 0 the same atoms were 0.1 eV lower as another defect, in r²SCAN+rVV10, which isn't counted.", "HSE06": 1.95, "r²SCAN+rVV10": 2.21, "rev-vdW-DF2": 1.9}, {"member": "Zn_In–H_ad", "note": "At the charge 0 the same atoms were 0.5 eV lower as another defect, in HSE06, which isn't counted.", "HSE06": 0.74, "r²SCAN+rVV10": 0.89, "rev-vdW-DF2": 0.69}, {"member": "Ga_In–H_ad", "note": "At the charge 0 the same atoms were 0.4 eV lower as another defect, in HSE06, which isn't counted.", "HSE06": 1.65, "r²SCAN+rVV10": 1.72, "rev-vdW-DF2": 1.43}, {"member": "Ge_In–H_ad", "note": "At the charge 0 the same atoms were 0.2 eV lower as another defect, in HSE06, which isn't counted.", "HSE06": 1.97, "r²SCAN+rVV10": 2.04, "rev-vdW-DF2": 1.58}, {"member": "As_In–H_ad", "note": "At the charge 0 the same atoms were 0.2 eV lower as another defect, in HSE06, which isn't counted.", "HSE06": 2.75, "r²SCAN+rVV10": 2.79, "rev-vdW-DF2": 2.51}, {"member": "Ag_In–H_ad", "note": "At the charge 0, r²SCAN+rVV10 has another shape or spin than HSE06, and rev-vdW-DF2 starts from that.", "HSE06": 2.14, "r²SCAN+rVV10": 2.38, "rev-vdW-DF2": 2.05}, {"member": "Cd_In–H_ad", "note": "At the charge 0 the same atoms were 0.4 eV lower as another defect, in HSE06, which isn't counted.", "HSE06": 0.89, "r²SCAN+rVV10": 1.0, "rev-vdW-DF2": 0.84}, {"member": "Sn_In–H_ad", "note": "At the charge 0 the same atoms were 0.1 eV lower as another defect, in r²SCAN+rVV10, which isn't counted.", "HSE06": 1.57, "r²SCAN+rVV10": 1.61, "rev-vdW-DF2": 1.31}, {"member": "Sb_In–H_ad", "note": "At the charge 0 the same atoms were 0.2 eV lower as another defect, in HSE06, which isn't counted.", "HSE06": 2.72, "r²SCAN+rVV10": 2.75, "rev-vdW-DF2": 2.46}, {"member": "Pb_In–H_ad", "note": "At the charge 0, r²SCAN+rVV10 has another shape or spin than HSE06, and rev-vdW-DF2 starts from that.", "HSE06": 1.38, "r²SCAN+rVV10": 1.41, "rev-vdW-DF2": 1.27}, {"member": "Bi_In–H_ad", "HSE06": 2.67, "r²SCAN+rVV10": 2.65, "rev-vdW-DF2": 2.39}], "agreement": {"margin": 0.1, "all methods": {"on_each_member's_sign": {"agree": 16, "disagree": 0, "too_close_to_tell": 1}, "on_each_pair's_order": {"agree": 122, "disagree": 2, "too_close_to_tell": 12}}, "r²SCAN+rVV10 against HSE06": {"on_each_member's_sign": {"agree": 16, "disagree": 0, "too_close_to_tell": 1}, "on_each_pair's_order": {"agree": 125, "disagree": 2, "too_close_to_tell": 9}, "mean_difference": 0.0624, "mean_absolute_difference_as_percent_of_the_mean_size": 3.9, "mean_absolute_difference_in_changes_between_members_as_percent_of_their_mean_size": 7.5}, "rev-vdW-DF2 against HSE06": {"on_each_member's_sign": {"agree": 16, "disagree": 0, "too_close_to_tell": 1}, "on_each_pair's_order": {"agree": 123, "disagree": 1, "too_close_to_tell": 12}, "mean_difference": -0.221, "mean_absolute_difference_as_percent_of_the_mean_size": 11.5, "mean_absolute_difference_in_changes_between_members_as_percent_of_their_mean_size": 12.7}}}, {"quantity": "the (+1/0) level, in eV above the middle of each method's own gap", "methods_and_checks": ["Plane-wave DFT, of single defects or pairs in free-standing monolayers, in cells of 72 to 252 sites at Γ, with no spin–orbit coupling. Each charge's lowest shape and spin was searched for, and charged cells are corrected to a lone defect. HSE06, r²SCAN+rVV10 and rev-vdW-DF2 are relaxed on their own lattices. The screened hybrid, whose exact exchange follows the sheet's screening, is a single point on HSE06's structure. X_Y is X on a site of Y, v a vacancy, ad an adatom and i an interstitial. The levels missed their lab check, by about 15% of the gap against 12 that were measured on substrates, and ordered those no better than chance. HSE06's type of doping was right in 24 of 26 cases. No formation energy was checked against a measurement."], "members": [{"member": "v_In–H_ad", "note": "HSE06's gap is 2.27 eV. At the charge +1, r²SCAN+rVV10 has another shape or spin than HSE06, and rev-vdW-DF2 starts from that. At the charge 0, r²SCAN+rVV10 has another shape or spin than HSE06, and rev-vdW-DF2 starts from that. In HSE06 the charge +1 is never the lowest (negative U).", "HSE06": -1.05, "screened hybrid": -1.05, "r²SCAN+rVV10": -1.11, "rev-vdW-DF2": -0.85}, {"member": "C_In–H_ad", "note": "HSE06's gap is 2.27 eV. At the charge +1 the same atoms were 0.2 eV lower as another defect, in HSE06, which isn't counted. At the charge 0 the same atoms were 1.8 eV lower as another defect, in HSE06, which isn't counted.", "HSE06": 0.08, "screened hybrid": 0.13, "r²SCAN+rVV10": -0.04, "rev-vdW-DF2": -0.04}, {"member": "Na_In–H_ad", "note": "HSE06's gap is 2.27 eV. At the charge +1 the same atoms were 0.4 eV lower as another defect, in HSE06, which isn't counted. At the charge 0 the same atoms were 0.1 eV lower as another defect, in HSE06, which isn't counted.", "HSE06": -0.35, "screened hybrid": -0.47, "r²SCAN+rVV10": -0.52, "rev-vdW-DF2": -0.29}, {"member": "Mg_In–H_ad", "note": "HSE06's gap is 2.27 eV. At the charge 0 the same atoms were 0.8 eV lower as another defect, in HSE06, which isn't counted.", "HSE06": -0.94, "screened hybrid": -0.94, "r²SCAN+rVV10": -1.04, "rev-vdW-DF2": -0.88}, {"member": "Al_In–H_ad", "note": "HSE06's gap is 2.27 eV. At the charge 0 the same atoms were 0.4 eV lower as another defect, in HSE06, which isn't counted. In HSE06 the charge 0 is never the lowest (negative U).", "HSE06": 0.65, "screened hybrid": 0.6, "r²SCAN+rVV10": 0.48, "rev-vdW-DF2": 0.57}, {"member": "Si_In–H_ad", "note": "HSE06's gap is 2.27 eV. At the charge +1 the same atoms were 0.2 eV lower as another defect, in r²SCAN+rVV10's rough search, which isn't counted. At the charge 0 the same atoms were 0.8 eV lower as another defect, in HSE06, which isn't counted.", "HSE06": -0.23, "screened hybrid": -0.23, "r²SCAN+rVV10": -0.33, "rev-vdW-DF2": -0.29}, {"member": "Cu_In–H_ad", "note": "HSE06's gap is 2.27 eV. At the charge +1, r²SCAN+rVV10 has another shape or spin than HSE06, and rev-vdW-DF2 starts from that. At the charge 0 the same atoms were 0.1 eV lower as another defect, in r²SCAN+rVV10, which isn't counted.", "HSE06": -0.54, "screened hybrid": -0.7, "r²SCAN+rVV10": -0.66, "rev-vdW-DF2": -0.46}, {"member": "Zn_In–H_ad", "note": "HSE06's gap is 2.27 eV. At the charge 0 the same atoms were 0.5 eV lower as another defect, in HSE06, which isn't counted.", "HSE06": -1.04, "screened hybrid": -1.04, "r²SCAN+rVV10": -1.11, "rev-vdW-DF2": -0.89}, {"member": "Ga_In–H_ad", "note": "HSE06's gap is 2.27 eV. At the charge +1, r²SCAN+rVV10 has another shape or spin than HSE06, and rev-vdW-DF2 starts from that. At the charge 0 the same atoms were 0.4 eV lower as another defect, in HSE06, which isn't counted. In HSE06 the charge 0 is never the lowest (negative U).", "HSE06": 0.67, "screened hybrid": 0.65, "r²SCAN+rVV10": 0.52, "rev-vdW-DF2": 0.56}, {"member": "Ge_In–H_ad", "note": "HSE06's gap is 2.27 eV. At the charge 0 the same atoms were 0.2 eV lower as another defect, in HSE06, which isn't counted.", "HSE06": -0.54, "screened hybrid": -0.51, "r²SCAN+rVV10": -0.62, "rev-vdW-DF2": -0.58}, {"member": "As_In–H_ad", "note": "HSE06's gap is 2.27 eV. At the charge +1 the same atoms were 0.2 eV lower as another defect, in r²SCAN+rVV10's rough search, which isn't counted. At the charge 0 the same atoms were 0.2 eV lower as another defect, in HSE06, which isn't counted.", "HSE06": 0.37, "screened hybrid": 0.28, "r²SCAN+rVV10": 0.18, "rev-vdW-DF2": 0.37}, {"member": "Ag_In–H_ad", "note": "HSE06's gap is 2.27 eV. At the charge 0, r²SCAN+rVV10 has another shape or spin than HSE06, and rev-vdW-DF2 starts from that.", "HSE06": -0.26, "screened hybrid": -0.43, "r²SCAN+rVV10": -0.55, "rev-vdW-DF2": -0.36}, {"member": "Cd_In–H_ad", "note": "HSE06's gap is 2.27 eV. At the charge 0 the same atoms were 0.4 eV lower as another defect, in HSE06, which isn't counted.", "HSE06": -1.07, "screened hybrid": -1.08, "r²SCAN+rVV10": -1.16, "rev-vdW-DF2": -0.93}, {"member": "Sn_In–H_ad", "note": "HSE06's gap is 2.27 eV. At the charge 0 the same atoms were 0.1 eV lower as another defect, in r²SCAN+rVV10, which isn't counted. In HSE06 the charge +1 is never the lowest (negative U).", "HSE06": -0.67, "screened hybrid": -0.67, "r²SCAN+rVV10": -0.75, "rev-vdW-DF2": -0.6}, {"member": "Sb_In–H_ad", "note": "HSE06's gap is 2.27 eV. At the charge +1 the same atoms were 0.2 eV lower as another defect, in r²SCAN+rVV10's rough search, which isn't counted. At the charge 0 the same atoms were 0.2 eV lower as another defect, in HSE06, which isn't counted.", "HSE06": 0.38, "screened hybrid": 0.32, "r²SCAN+rVV10": 0.2, "rev-vdW-DF2": 0.38}, {"member": "Pb_In–H_ad", "note": "HSE06's gap is 2.27 eV. At the charge 0, r²SCAN+rVV10 has another shape or spin than HSE06, and rev-vdW-DF2 starts from that. In HSE06 the charge +1 is never the lowest (negative U).", "HSE06": -0.97, "screened hybrid": -0.99, "r²SCAN+rVV10": -1.07, "rev-vdW-DF2": -0.86}, {"member": "Bi_In–H_ad", "note": "HSE06's gap is 2.27 eV.", "HSE06": 0.34, "screened hybrid": 0.29, "r²SCAN+rVV10": 0.23, "rev-vdW-DF2": 0.43}], "agreement": {"margin": 0.1, "all methods": {"on_each_member's_sign": {"agree": 16, "disagree": 0, "too_close_to_tell": 1}, "on_each_pair's_order": {"agree": 113, "disagree": 1, "too_close_to_tell": 22}}, "screened hybrid against HSE06": {"on_each_member's_sign": {"agree": 16, "disagree": 0, "too_close_to_tell": 1}, "on_each_pair's_order": {"agree": 118, "disagree": 0, "too_close_to_tell": 18}, "mean_difference": -0.0394, "mean_absolute_difference_as_percent_of_the_mean_size": 8.2, "mean_absolute_difference_in_changes_between_members_as_percent_of_their_mean_size": 9.7}, "r²SCAN+rVV10 against HSE06": {"on_each_member's_sign": {"agree": 16, "disagree": 0, "too_close_to_tell": 1}, "on_each_pair's_order": {"agree": 117, "disagree": 0, "too_close_to_tell": 19}, "mean_difference": -0.128, "mean_absolute_difference_as_percent_of_the_mean_size": 21.5, "mean_absolute_difference_in_changes_between_members_as_percent_of_their_mean_size": 8.6}, "rev-vdW-DF2 against HSE06": {"on_each_member's_sign": {"agree": 16, "disagree": 0, "too_close_to_tell": 1}, "on_each_pair's_order": {"agree": 116, "disagree": 0, "too_close_to_tell": 20}, "mean_difference": 0.0265, "mean_absolute_difference_as_percent_of_the_mean_size": 14.5, "mean_absolute_difference_in_changes_between_members_as_percent_of_their_mean_size": 16.1}}}, {"quantity": "the (0/-1) level, in eV above the middle of each method's own gap", "methods_and_checks": ["Plane-wave DFT, of single defects or pairs in free-standing monolayers, in cells of 72 to 252 sites at Γ, with no spin–orbit coupling. Each charge's lowest shape and spin was searched for, and charged cells are corrected to a lone defect. HSE06, r²SCAN+rVV10 and rev-vdW-DF2 are relaxed on their own lattices. The screened hybrid, whose exact exchange follows the sheet's screening, is a single point on HSE06's structure. X_Y is X on a site of Y, v a vacancy, ad an adatom and i an interstitial. The levels missed their lab check, by about 15% of the gap against 12 that were measured on substrates, and ordered those no better than chance. HSE06's type of doping was right in 24 of 26 cases. No formation energy was checked against a measurement."], "members": [{"member": "v_In–H_ad", "note": "HSE06's gap is 2.27 eV. At the charge 0, r²SCAN+rVV10 has another shape or spin than HSE06, and rev-vdW-DF2 starts from that. At the charge -1, r²SCAN+rVV10 has another shape or spin than HSE06, and rev-vdW-DF2 starts from that.", "HSE06": 1.17, "screened hybrid": 1.11, "r²SCAN+rVV10": 1.08, "rev-vdW-DF2": 1.08}, {"member": "C_In–H_ad", "note": "HSE06's gap is 2.27 eV. At the charge 0 the same atoms were 1.8 eV lower as another defect, in HSE06, which isn't counted. At the charge -1 the same atoms were 1.6 eV lower as another defect, in r²SCAN+rVV10's rough search, which isn't counted.", "HSE06": 1.35, "screened hybrid": 1.21, "r²SCAN+rVV10": 1.28, "rev-vdW-DF2": 1.56}, {"member": "Na_In–H_ad", "note": "HSE06's gap is 2.27 eV. At the charge 0 the same atoms were 0.1 eV lower as another defect, in HSE06, which isn't counted.", "HSE06": -0.01, "screened hybrid": 0.01, "r²SCAN+rVV10": -0.12, "rev-vdW-DF2": 0.1}, {"member": "Mg_In–H_ad", "note": "HSE06's gap is 2.27 eV. At the charge -1 the carrier is lower when spread over the cell in HSE06, where a higher state that holds it is counted. At the charge 0 the same atoms were 0.8 eV lower as another defect, in HSE06, which isn't counted. At the charge -1 the same atoms were 0.6 eV lower as another defect, in r²SCAN+rVV10's rough search, which isn't counted.", "HSE06": 1.51, "screened hybrid": 1.51, "r²SCAN+rVV10": 1.38, "rev-vdW-DF2": 1.38}, {"member": "Al_In–H_ad", "note": "HSE06's gap is 2.27 eV. At the charge 0 the same atoms were 0.4 eV lower as another defect, in HSE06, which isn't counted. At the charge -1 the same atoms were 0.6 eV lower as another defect, in r²SCAN+rVV10's rough search, which isn't counted. In HSE06 the charge 0 is never the lowest (negative U).", "HSE06": 0.51, "screened hybrid": 0.52, "r²SCAN+rVV10": 0.44, "rev-vdW-DF2": 0.48}, {"member": "Si_In–H_ad", "note": "HSE06's gap is 2.27 eV. At the charge 0 the same atoms were 0.8 eV lower as another defect, in HSE06, which isn't counted. At the charge -1 the same atoms were 0.6 eV lower as another defect, in r²SCAN+rVV10's rough search, which isn't counted.", "HSE06": 1.4, "screened hybrid": 1.37, "r²SCAN+rVV10": 1.3}, {"member": "Cu_In–H_ad", "note": "HSE06's gap is 2.27 eV. At the charge 0 the same atoms were 0.1 eV lower as another defect, in r²SCAN+rVV10, which isn't counted. At the charge -1 the same atoms were 0.6 eV lower as another defect, in r²SCAN+rVV10's rough search, which isn't counted.", "HSE06": 0.31, "screened hybrid": 0.35, "r²SCAN+rVV10": 0.28, "rev-vdW-DF2": 0.38}, {"member": "Zn_In–H_ad", "note": "HSE06's gap is 2.27 eV. At the charge -1 the carrier is lower when spread over the cell in HSE06, where a higher state that holds it is counted. At the charge 0 the same atoms were 0.5 eV lower as another defect, in HSE06, which isn't counted. At the charge -1 the same atoms were 0.4 eV lower as another defect, in r²SCAN+rVV10's rough search, which isn't counted.", "HSE06": 1.62, "screened hybrid": 1.62, "r²SCAN+rVV10": 1.49}, {"member": "Ga_In–H_ad", "note": "HSE06's gap is 2.27 eV. At the charge 0 the same atoms were 0.4 eV lower as another defect, in HSE06, which isn't counted. At the charge -1 the same atoms were 0.6 eV lower as another defect, in r²SCAN+rVV10's rough search, which isn't counted. In HSE06 the charge 0 is never the lowest (negative U).", "HSE06": 0.59, "screened hybrid": 0.59, "r²SCAN+rVV10": 0.52, "rev-vdW-DF2": 0.6}, {"member": "Ge_In–H_ad", "note": "HSE06's gap is 2.27 eV. At the charge -1 the carrier is lower when spread over the cell in HSE06, where a higher state that holds it is counted. At the charge 0 the same atoms were 0.2 eV lower as another defect, in HSE06, which isn't counted. At the charge -1 the same atoms were 0.6 eV lower as another defect, in r²SCAN+rVV10's rough search, which isn't counted. In HSE06 the charge -1 is never the lowest (negative U).", "HSE06": 1.68, "screened hybrid": 1.65, "r²SCAN+rVV10": 1.56, "rev-vdW-DF2": 1.56}, {"member": "As_In–H_ad", "note": "HSE06's gap is 2.27 eV. At the charge 0 the same atoms were 0.2 eV lower as another defect, in HSE06, which isn't counted. At the charge -1 the same atoms were 0.5 eV lower as another defect, in r²SCAN+rVV10's rough search, which isn't counted.", "HSE06": 0.57, "screened hybrid": 0.59, "r²SCAN+rVV10": 0.51, "rev-vdW-DF2": 0.61}, {"member": "Ag_In–H_ad", "note": "HSE06's gap is 2.27 eV. At the charge 0, r²SCAN+rVV10 has another shape or spin than HSE06, and rev-vdW-DF2 starts from that. At the charge -1 the same atoms were 0.3 eV lower as another defect, in r²SCAN+rVV10's rough search, which isn't counted.", "HSE06": 0.16, "screened hybrid": 0.17, "r²SCAN+rVV10": 0.07, "rev-vdW-DF2": 0.22}, {"member": "Cd_In–H_ad", "note": "HSE06's gap is 2.27 eV. At the charge -1 the carrier is lower when spread over the cell in HSE06, where a higher state that holds it is counted. At the charge 0 the same atoms were 0.4 eV lower as another defect, in HSE06, which isn't counted. At the charge -1 the same atoms were 0.3 eV lower as another defect, in r²SCAN+rVV10's rough search, which isn't counted.", "HSE06": 1.56, "screened hybrid": 1.55, "r²SCAN+rVV10": 1.42}, {"member": "Sn_In–H_ad", "note": "No such level was found in or near the gap."}, {"member": "Sb_In–H_ad", "note": "HSE06's gap is 2.27 eV. At the charge -1, r²SCAN+rVV10 has another shape or spin than HSE06, and rev-vdW-DF2 starts from that. At the charge 0 the same atoms were 0.2 eV lower as another defect, in HSE06, which isn't counted. At the charge -1 the same atoms were 0.4 eV lower as another defect, in r²SCAN+rVV10's rough search, which isn't counted.", "HSE06": 0.72, "screened hybrid": 0.78, "r²SCAN+rVV10": 0.67, "rev-vdW-DF2": 0.73}, {"member": "Pb_In–H_ad", "note": "HSE06's gap is 2.27 eV. At the charge 0, r²SCAN+rVV10 has another shape or spin than HSE06, and rev-vdW-DF2 starts from that. At the charge -1 the carrier is lower when spread over the cell in HSE06 and r²SCAN+rVV10, where a higher state that holds it is counted. At the charge -1 the same atoms were 0.2 eV lower as another defect, in r²SCAN+rVV10's rough search, which isn't counted.", "HSE06": 1.79, "screened hybrid": 1.78, "r²SCAN+rVV10": 1.67}, {"member": "Bi_In–H_ad", "note": "HSE06's gap is 2.27 eV. At the charge -1 the same atoms were 0.2 eV lower as another defect, in r²SCAN+rVV10's rough search, which isn't counted.", "HSE06": 0.63, "screened hybrid": 0.67, "r²SCAN+rVV10": 0.64, "rev-vdW-DF2": 0.5}], "agreement": {"margin": 0.1, "all methods": {"on_each_member's_sign": {"agree": 14, "disagree": 0, "too_close_to_tell": 2}, "on_each_pair's_order": {"agree": 103, "disagree": 2, "too_close_to_tell": 15}}, "screened hybrid against HSE06": {"on_each_member's_sign": {"agree": 15, "disagree": 0, "too_close_to_tell": 1}, "on_each_pair's_order": {"agree": 108, "disagree": 0, "too_close_to_tell": 12}, "mean_difference": -0.005, "mean_absolute_difference_as_percent_of_the_mean_size": 3.1, "mean_absolute_difference_in_changes_between_members_as_percent_of_their_mean_size": 7.0}, "r²SCAN+rVV10 against HSE06": {"on_each_member's_sign": {"agree": 14, "disagree": 0, "too_close_to_tell": 2}, "on_each_pair's_order": {"agree": 108, "disagree": 0, "too_close_to_tell": 12}, "mean_difference": -0.0856, "mean_absolute_difference_as_percent_of_the_mean_size": 8.9, "mean_absolute_difference_in_changes_between_members_as_percent_of_their_mean_size": 6.7}, "rev-vdW-DF2 against HSE06": {"on_each_member's_sign": {"agree": 11, "disagree": 0, "too_close_to_tell": 1}, "on_each_pair's_order": {"agree": 56, "disagree": 1, "too_close_to_tell": 9}, "mean_difference": 0.000833, "mean_absolute_difference_as_percent_of_the_mean_size": 11.0, "mean_absolute_difference_in_changes_between_members_as_percent_of_their_mean_size": 19.6}}}]}